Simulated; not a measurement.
{"material": "amorphous SiO₂/largely crystalline HfO₂ with an oxide layer of 75% Mo and 25% Ba", "family": "dipole layers between amorphous silica and largely crystalline hafnia", "design": {"dopant": "Mo", "codopant": "Ba", "share": 25}, "added_cations_1e14_per_cm2": {"Ba": 1.81, "Mo": 5.44}, "method": "Learned potentials made this structure. NEP89 quenched the two films, and PET-MAD relaxed them, and then, with every mass set to 25 u, melted the middle of the stack at 5000 K, held it at 3200 K for 4.5 ps, cooled it to 1400 K in 9 ps and then to 100 K, and relaxed it. r²SCAN at 500 eV (PAW, Γ point, dipole correction) then relaxed it for up to 12 steps, towards 0.12 eV/Å. Atoms tagged 0 stayed where the potentials put them, and those tagged 2 moved as one body. The undoped stacks' and crystalline oxides' values were calculated beforehand in the DFT code, with the same PAW files. A threshold shift is the vacuum step of a blank, which is the same stack with a layer of HfO₂, less this stack's.", "check_against_measurements": "This method missed its check: for six elements, differences between mean shifts were 0.32 V off, where 0.25 was allowed and predicting no change gives 0.44. That supports a large change's direction, and not its size. The other quantities are unchecked. No measured shift was compared for Ba. No measured shift was compared for Mo.", "limits": "There is no silicon channel, gate metal or fixed charge, and the layer was put at the interface by hand. The potentials have no explicit long-range electrostatics. PET-MAD's energies favour large dipoles more than r²SCAN's do, so it probably exaggerates differences between layers. The slab's free faces can set its gap. The melt's height is fixed by an assumed volume for each oxide, which the added thickness mostly repeats.", "note": "This is one small glass. Its step scatters from glass to glass by 0.6 to 1.2 V, depending on the layer, so only the mean of many is a prediction. A state's shares are as the DFT code divides it among the atoms, and another division would give other shares.", "zero_of_the_shifts": "The blank only adds HfO₂ to HfO₂, which should shift nothing, yet its vacuum step lies 0.26 ± 0.05 V from that of the stack with no layer, for an unknown cause. So the zero of these shifts is unsure by about that much, and those from the blank were mostly more negative than the measured ones.", "threshold_shift_of_all_cells_V": {"mean": -0.727, "standard_error": 0.089, "cells": 125, "mean_from_the_stack_with_no_layer": -0.458}, "r2SCAN": {"vacuum_step_hafnia_less_silica_eV": -1.905, "slab_gap_eV": 2.546, "highest_filled_state_shares": {"O": 0.94, "Si": 0.0, "Hf": 0.03, "Mo": 0.01, "Ba": 0.01}, "lowest_empty_state_shares": {"O": 0.38, "Si": 0.0, "Hf": 0.05, "Mo": 0.57, "Ba": 0.0}, "threshold_shift_V": 0.265, "largest_force_left_eV_per_angstrom": 0.113, "dopants": {"Ba": {"effective_coordination_number": 5.22, "oxygen_bond_angstrom": 2.702, "share_of_its_oxygens_on_Si": 0.0, "share_of_its_oxygens_on_Hf": 0.45}, "Mo": {"effective_coordination_number": 4.0, "oxygen_bond_angstrom": 1.789, "share_of_its_oxygens_on_Si": 0.04, "share_of_its_oxygens_on_Hf": 0.65}}, "Si_O_Si_bridges": 46, "oxygens_on_one_Si": 4, "O_O_bonds": 0}, "HSE06_on_that_structure": {"vacuum_step_hafnia_less_silica_eV": -2.03, "slab_gap_eV": 3.623}, "structure_from_the_learned_potentials": {"cell_angstrom": [10.5, 10.5, 31.0], "elements": "O O Si O Si O Si O O O O Si O Si O O Si O O O O O O Si O O O O Si O O O Si Si Si O O Si O O Si O Si O O Si Si O O Si O Si Si O Si Si O O O O O O O O O O O Si O O Si Si O O Hf Hf O O O Hf Hf O O O O Hf Hf O Hf O Hf Hf O O O O O O O Hf Hf O O O O O O O O O Hf Hf O O O Hf Hf O O Hf O Hf O O O O Hf O Hf Hf O Hf Hf O O O O O Hf O Hf O O O O Mo Ba O Mo Mo O O O Mo O O O O O O O O O Mo Mo O O O O O O Ba", "tags": "0000110011101101010100000011000010000101101100111010111101000110010010101112212211121221222121112122111121111221121212222122211122211222121212211111111111111111111111111111", "positions_angstrom": [[2.664, 7.051, 7.71], [5.564, 3.476, 8.181], [6.219, 0.589, 7.211], [2.446, 10.055, 9.121], [5.501, 3.993, 11.791], [7.007, 9.836, 10.291], [6.163, 3.412, 6.68], [1.375, 8.033, 5.677], [8.422, 9.318, 12.332], [6.907, 6.603, 10.296], [0.035, 7.87, 12.181], [8.824, 4.387, 7.499], [5.273, 5.571, 12.145], [5.021, 1.249, 12.173], [7.292, 1.156, 8.323], [0.986, 5.46, 11.402], [5.41, 6.345, 6.187], [4.279, 7.01, 10.106], [6.736, 7.254, 5.878], [10.425, 9.747, 10.348], [0.376, 8.959, 7.928], [8.032, 5.595, 8.178], [9.531, 3.603, 8.739], [0.558, 3.048, 8.761], [3.46, 4.846, 8.759], [6.916, 9.828, 6.476], [3.662, 8.351, 16.275], [5.576, 1.369, 10.595], [0.179, 8.973, 6.33], [4.008, 6.889, 5.493], [3.392, 2.081, 8.781], [5.607, 4.732, 5.863], [0.726, 3.846, 11.596], [7.649, 8.38, 6.669], [3.836, 6.4, 8.637], [9.908, 4.815, 6.358], [5.872, 1.86, 6.214], [10.023, 9.411, 11.917], [5.21, 6.528, 7.786], [1.458, 7.705, 10.02], [8.279, 2.934, 11.747], [7.77, 8.082, 8.279], [5.549, 6.831, 11.127], [9.509, 6.76, 10.01], [9.162, 8.438, 6.031], [3.307, 0.58, 8.159], [8.085, 6.804, 9.228], [0.254, 0.076, 12.728], [7.065, 3.915, 11.381], [0.934, 4.253, 6.252], [1.404, 3.0, 12.762], [4.21, 3.451, 9.045], [7.018, 0.922, 9.928], [6.082, 0.094, 12.737], [1.087, 9.158, 9.354], [6.876, 9.442, 11.861], [0.987, 2.714, 5.631], [4.478, 3.659, 10.613], [1.383, 4.032, 7.782], [1.86, 5.415, 5.619], [4.829, 0.07, 7.907], [1.156, 3.065, 10.229], [8.216, 1.658, 10.751], [2.594, 0.757, 6.704], [7.766, 3.491, 6.699], [5.268, 2.752, 12.837], [0.278, 0.039, 5.824], [2.464, 6.873, 6.09], [5.914, 8.131, 12.064], [0.528, 1.597, 8.012], [0.367, 6.884, 10.924], [1.073, 1.298, 6.483], [6.372, 5.401, 20.55], [0.327, 0.113, 17.916], [4.109, 5.314, 21.302], [2.442, 8.804, 25.086], [0.971, 8.807, 23.693], [2.992, 9.394, 20.135], [8.942, 8.815, 23.486], [2.444, 1.802, 25.086], [6.662, 0.474, 18.983], [9.175, 5.192, 16.765], [2.9, 0.534, 17.623], [1.296, 0.055, 25.507], [1.392, 2.809, 17.6], [2.443, 5.3, 25.084], [10.36, 3.553, 23.97], [4.174, 4.472, 19.502], [7.696, 5.305, 25.07], [3.741, 7.053, 25.456], [5.106, 7.054, 23.98], [5.986, 3.528, 19.773], [3.74, 0.053, 25.461], [10.043, 2.111, 19.557], [7.767, 0.541, 20.737], [8.146, 2.42, 13.305], [8.943, 1.804, 23.488], [4.939, 3.475, 21.835], [0.974, 5.303, 23.687], [5.104, 0.054, 23.983], [8.373, 5.216, 21.407], [2.627, 2.115, 15.101], [5.061, 1.714, 19.856], [8.076, 10.335, 17.776], [3.688, 8.808, 23.5], [7.778, 7.656, 17.96], [10.277, 6.344, 21.656], [2.386, 3.855, 21.567], [7.575, 3.292, 21.287], [6.218, 8.805, 23.687], [5.107, 3.553, 23.98], [8.536, 9.192, 21.306], [4.619, 7.497, 19.197], [6.22, 1.802, 23.694], [0.912, 4.939, 19.417], [10.361, 7.054, 23.969], [4.447, 8.857, 21.216], [8.993, 7.057, 25.438], [6.55, 0.052, 25.505], [7.695, 8.806, 25.072], [8.946, 5.306, 23.485], [3.703, 1.876, 21.333], [1.296, 3.554, 25.507], [8.991, 0.057, 25.449], [3.692, 1.801, 23.5], [4.732, 0.194, 21.929], [3.503, 9.022, 18.21], [9.641, 8.805, 19.807], [7.698, 1.803, 25.076], [10.358, 0.057, 23.973], [3.74, 3.55, 25.456], [1.77, 1.127, 13.483], [9.103, 1.911, 21.344], [6.22, 5.305, 23.686], [6.551, 3.558, 25.501], [1.298, 7.052, 25.502], [4.957, 7.049, 21.925], [8.991, 3.556, 25.441], [9.424, 8.929, 17.855], [3.692, 5.3, 23.5], [6.605, 7.196, 19.467], [0.974, 1.805, 23.691], [6.552, 7.056, 25.5], [5.316, 9.953, 17.966], [1.785, 6.829, 15.058], [1.018, 1.525, 18.698], [2.717, 5.253, 17.431], [7.228, 2.476, 18.584], [1.672, 8.379, 15.776], [3.745, 1.618, 16.38], [10.158, 3.752, 21.815], [4.357, 3.076, 17.097], [8.153, 0.194, 15.052], [8.205, 4.22, 17.754], [1.988, 9.825, 14.72], [2.386, 6.411, 21.155], [8.306, 2.802, 16.293], [0.012, 1.666, 14.885], [6.603, 4.97, 17.906], [6.408, 9.075, 20.336], [9.613, 3.783, 11.693], [2.127, 1.484, 20.157], [5.05, 0.846, 15.544], [1.094, 5.136, 21.101], [8.794, 1.768, 14.906], [7.901, 7.196, 21.163], [1.674, 8.135, 17.715], [9.981, 0.11, 21.915], [10.339, 8.558, 16.049], [8.787, 4.733, 19.394], [3.49, 0.842, 12.44], [6.154, 9.038, 15.672]]}, "structure_after_r2SCAN": {"cell_angstrom": [10.5, 10.5, 31.0], "elements": "O O Si O Si O Si O O O O Si O Si O O Si O O O O O O Si O O O O Si O O O Si Si Si O O Si O O Si O Si O O Si Si O O Si O Si Si O Si Si O O O O O O O O O O O Si O O Si Si O O Hf Hf O O O Hf Hf O O O O Hf Hf O Hf O Hf Hf O O O O O O O Hf Hf O O O O O O O O O Hf Hf O O O Hf Hf O O Hf O Hf O O O O Hf O Hf Hf O Hf Hf O O O O O Hf O Hf O O O O Mo Ba O Mo Mo O O O Mo O O O O O O O O O Mo Mo O O O O O O Ba", "tags": "0000110011101101010100000011000010000101101100111010111101000110010010101112212211121221222121112122111121111221121212222122211122211222121212211111111111111111111111111111", "positions_angstrom": [[2.664, 7.051, 7.71], [5.564, 3.476, 8.181], [6.219, 0.589, 7.211], [2.446, 10.055, 9.121], [5.55, 4.032, 11.774], [7.103, 9.871, 10.307], [6.163, 3.412, 6.68], [1.375, 8.033, 5.677], [8.489, 9.385, 12.384], [6.916, 6.599, 10.287], [0.073, 7.908, 12.184], [8.824, 4.387, 7.499], [5.309, 5.606, 12.148], [5.112, 1.294, 12.156], [7.292, 1.156, 8.323], [1.039, 5.519, 11.368], [5.41, 6.345, 6.187], [4.289, 7.019, 10.105], [6.736, 7.254, 5.878], [10.446, 9.796, 10.368], [0.376, 8.959, 7.928], [8.032, 5.595, 8.178], [9.531, 3.603, 8.739], [0.558, 3.048, 8.761], [3.46, 4.846, 8.759], [6.916, 9.828, 6.476], [3.975, 8.743, 16.409], [5.65, 1.401, 10.582], [0.179, 8.973, 6.33], [4.008, 6.889, 5.493], [3.392, 2.081, 8.781], [5.607, 4.732, 5.863], [0.79, 3.913, 11.556], [7.649, 8.38, 6.669], [3.836, 6.4, 8.637], [9.908, 4.815, 6.358], [5.872, 1.86, 6.214], [10.095, 9.465, 11.951], [5.21, 6.528, 7.786], [1.46, 7.741, 10.005], [8.345, 3.002, 11.729], [7.77, 8.082, 8.279], [5.57, 6.866, 11.119], [9.51, 6.787, 10.019], [9.162, 8.438, 6.031], [3.307, 0.58, 8.159], [8.094, 6.807, 9.224], [0.382, 0.098, 12.765], [7.116, 3.962, 11.363], [0.934, 4.253, 6.252], [1.508, 3.104, 12.72], [4.21, 3.451, 9.045], [7.09, 0.95, 9.93], [6.162, 0.142, 12.743], [1.08, 9.187, 9.351], [6.948, 9.48, 11.872], [0.987, 2.714, 5.631], [4.521, 3.675, 10.608], [1.383, 4.032, 7.782], [1.86, 5.415, 5.619], [4.829, 0.07, 7.907], [1.189, 3.084, 10.212], [8.279, 1.707, 10.754], [2.594, 0.757, 6.704], [7.766, 3.491, 6.699], [5.355, 2.792, 12.828], [0.278, 0.039, 5.824], [2.464, 6.873, 6.09], [5.972, 8.175, 12.032], [0.528, 1.597, 8.012], [0.379, 6.928, 10.915], [1.073, 1.298, 6.483], [6.816, 5.99, 20.549], [0.72, 0.631, 17.955], [4.574, 5.915, 21.268], [2.899, 9.412, 25.089], [1.428, 9.415, 23.696], [3.364, 10.013, 20.204], [9.399, 9.423, 23.489], [2.901, 2.41, 25.089], [7.054, 0.98, 19.047], [9.519, 5.604, 16.665], [3.279, 1.024, 17.619], [1.753, 0.664, 25.51], [1.77, 3.298, 17.479], [2.9, 5.908, 25.087], [10.816, 4.162, 23.974], [4.642, 5.021, 19.496], [8.153, 5.914, 25.073], [4.198, 7.661, 25.459], [5.563, 7.663, 23.984], [6.475, 4.089, 19.801], [4.197, 0.662, 25.464], [10.498, 2.684, 19.54], [8.202, 1.138, 20.789], [8.274, 2.541, 13.311], [9.4, 2.413, 23.491], [5.392, 4.074, 21.836], [1.432, 5.911, 23.69], [5.561, 0.662, 23.986], [8.85, 5.808, 21.389], [2.927, 2.295, 14.949], [5.501, 2.302, 19.864], [8.496, 10.84, 17.89], [4.145, 9.416, 23.503], [8.176, 8.171, 18.058], [10.742, 6.921, 21.631], [2.844, 4.439, 21.59], [8.036, 3.892, 21.317], [6.675, 9.414, 23.69], [5.564, 4.162, 23.983], [8.975, 9.795, 21.352], [4.994, 8.077, 19.34], [6.677, 2.411, 23.697], [1.374, 5.463, 19.418], [10.818, 7.663, 23.972], [4.822, 9.451, 21.273], [9.45, 7.666, 25.442], [7.007, 0.661, 25.508], [8.152, 9.414, 25.075], [9.403, 5.915, 23.488], [4.138, 2.481, 21.324], [1.753, 4.163, 25.51], [9.448, 0.666, 25.452], [4.149, 2.41, 23.503], [5.16, 0.799, 21.936], [3.828, 9.542, 18.301], [10.089, 9.353, 19.889], [8.155, 2.412, 25.079], [10.815, 0.666, 23.976], [4.197, 4.158, 25.459], [1.896, 1.249, 13.448], [9.558, 2.499, 21.333], [6.677, 5.914, 23.689], [7.008, 4.166, 25.504], [1.755, 7.66, 25.505], [5.429, 7.644, 21.942], [9.448, 4.164, 25.444], [9.847, 9.442, 17.945], [4.149, 5.909, 23.503], [7.003, 7.814, 19.578], [1.431, 2.414, 23.694], [7.009, 7.665, 25.503], [5.694, 10.414, 18.074], [2.123, 7.132, 15.249], [1.451, 2.072, 18.656], [3.167, 5.67, 17.398], [7.708, 2.972, 18.644], [2.001, 8.72, 15.89], [4.074, 2.018, 16.26], [10.619, 4.34, 21.819], [4.642, 3.554, 16.842], [8.42, 0.481, 15.203], [8.598, 4.667, 17.731], [2.267, 10.079, 14.739], [2.849, 7.009, 21.122], [8.616, 3.202, 16.251], [0.237, 1.918, 14.836], [6.993, 5.385, 17.861], [6.839, 9.682, 20.432], [9.678, 3.848, 11.652], [2.596, 2.126, 20.086], [5.417, 1.192, 15.561], [1.57, 5.717, 21.09], [9.019, 2.059, 14.927], [8.341, 7.785, 21.216], [1.982, 8.657, 17.852], [10.443, 0.719, 21.923], [10.68, 8.915, 16.141], [9.18, 5.281, 19.356], [3.577, 0.899, 12.384], [6.505, 9.339, 15.806]]}, "run_times": ["melt and quench of 2 cells with the learned potential PET-MAD, 64 runs (172 atoms): 2,215 to 5,011 s each on 4 vCPUs (AMD EPYC, Intel Xeon).", "r²SCAN relaxation, 128 runs (172 atoms): 112 to 2,247 s each on 16 vCPUs (AMD EPYC, Intel Xeon).", "HSE06 single point, 4 runs (172 atoms): 556 to 752 s each on 16 vCPUs (AMD EPYC, Intel Xeon)."]}